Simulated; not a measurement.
{"formula": "Ta6PdAu", "space_group": "Pm-3", "property": "optical response and colour of a metal", "method": {"name": "r²SCAN", "program": "dft", "known_error": "In our tests on 21 metals, its reflectance near 633 nm missed the measured one by 4 percentage points in the median, but by 19 to 28 in copper, TiN and AuAl₂, and in an earlier test by 38 in VN."}, "notes": ["The spectrum is that of independent particles, without local fields or spin–orbit coupling. The free electrons' damping isn't calculated, but taken as 0.1 eV. The transitions between bands are smeared by 0.1 eV, and their lifetimes, which would smooth peaks and dips, are left out.", "A reflectance is a flat surface's at normal incidence, and the colour is that of its mirror reflection in daylight. They and ε are means over polarisations. The film is free-standing and has that mean ε, and the sunlight is AM1.5G. The sphere is far smaller than the wavelength, and a value for a range is a mean over photon energy. The dip is the lowest clear local minimum from 390 to 750 nm, and its place is only rough.", "The lowest plasmon is taken as the first energy at which ε₁ rises through zero with an ε₂ under 2, or under 5 if that zero is sharp. The strongest peak of energy loss can lie far higher. Over 8 eV ε₁ often grazes zero, so the plasmon can be many eV wide, and another zero could have counted. Its energy hasn't been tested against measurement."], "structure": {"cell": {"a": 5.188}, "sites": [["Ta", "6f", 0.2486, 0, 0.5], ["Pd", "1a", 0, 0, 0], ["Au", "1b", 0.5, 0.5, 0.5]], "relaxed_in": "r²SCAN", "starting_structure": "a guess, made by putting other elements into a structure that a learned potential had relaxed, and scaling its cell"}, "values": {"unscreened_plasma_energy_of_free_electrons_eV": 3.82, "lowest_plasmon_eV": 18.26, "interband_onset_eV": null, "reflectance_percent": {"450 nm": 61, "550 nm": 63, "633 nm": 62, "650 nm": 62}, "permittivity_at_633_nm": {"ε1": -2.3, "ε2": 31}, "dip_in_reflectance": {"wavelength_nm": 410, "reflectance_percent": 59}, "interband_ε2": {"0.5 eV": 79, "0.75 eV": 63, "1 eV": 66, "1.25 eV": 46, "1.5 eV": 38, "2 eV": 30, "3 eV": 17, "5 eV": 9.8}, "plasmonic_quality_−ε1/ε2_at_633_nm": 0.07, "colour_CIELAB": {"L*": 84, "a*": -3, "b*": 1, "C*": 4}, "sunlight_absorbed_by_an_opaque_piece_percent": 35, "daylight_through_a_10_nm_film_percent": 13, "absorption_of_a_small_sphere_in_water_um2_per_um3": {"400 to 700 nm": 11, "700 to 1350 nm": 3.4}, "mean_interband_ε2_from_800_to_2500_nm": 58}, "ground_state": {"method": "r²SCAN", "program": "dft", "energy_above_hull_meV_per_atom": 54, "magnetic_order": "none"}, "notes_on_the_results": {"notes": ["The mean ε₁ first rises through zero at 0.68 eV, but with an ε₂ of 71 that is too damped to count as a plasmon. The lowest zero that is sharp, or has little loss, is the plasmon at 18.26 eV.", "Up to 8 eV, the mean ε₂ of the transitions between bands has a local peak of 10 at 6.4 eV. It is already over 1 at 0.3 eV, the lowest energy that is looked at, so no onset is given. A clear window, in which it stays under 1 just above the plasmon, is looked for only where the plasmon lies under 5 eV.", "The absorption of a small sphere of it in water has no strong, clear peak between 0.5 and 5 eV, but rises to 49 μm² per μm³ by 5 eV. The sphere's plasmon needs ε₁ near −3.5 and a small ε₂."]}, "run_times": {"this_property": ["r²SCAN single point with independent-particle optics (8 atoms, 432 k-points, 137 bands, k·p interpolation between the k-points): 55 s on 4 vCPUs (AMD EPYC)."]}}